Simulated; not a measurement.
{"material": "amorphous Ge₂₄Sn₁₁Se₃₈Te₂₇", "nominal_atomic_percent": {"Ge": 24.0, "Se": 38.0, "Sn": 11.0, "Te": 27.0}, "how_its_cells_were_made": "A learned potential (a NEP) cooled 6 melts of about 100 atoms (starting temperature 1200 K) at 0.7 K/ps, under 0.3 GPa, and another, PET-MAD, annealed them. VASP, in r²SCAN+rVV10 without spin, then relaxed each glass's atoms and volume at 0 K. The melts were cooled under a load, which was chosen to bring six trial glasses near their measured densities. So fast a quench leaves more disorder than a real glass has, and the composition may really crystallise or unmix.", "cell": "Number 3 of 6. One cell's values scatter about the glass's.", "atoms_in_the_cell": {"Ge": 24, "Se": 38, "Sn": 11, "Te": 27}, "structure": {"method": "A learned potential's quench, last relaxed in r²SCAN+rVV10 by our DFT code.", "cubic_cell_side_angstrom": 14.508, "positions_angstrom": {"Ge": [[3.39, 11.9, 4.7], [4.37, 3.34, 9.11], [3.11, 11.22, 9.53], [6.67, 11.3, 5.29], [10.83, 1.11, 3.92], [13.72, 0.25, 2.37], [11.82, 7.73, 8.07], [8.77, 6.56, 0.35], [8.81, 0.36, 0.93], [1.27, 0.24, 5.52], [6.16, 9.91, 8.68], [10.89, 4.68, 10.33], [12.22, 11.3, 8.54], [10.64, 8.34, 3.44], [8.79, 13.61, 7.59], [4.21, 3.55, 5.49], [9.87, 7.22, 5.62], [7.12, 5.18, 3.87], [10.88, 9.32, 14.23], [6.42, 8.03, 12.17], [2.35, 5.19, 2.23], [4.02, 6.63, 9.74], [10.25, 1.96, 8.43], [3.39, 10.11, 12.42]], "Se": [[7.07, 7.86, 9.91], [4.96, 11.38, 11.08], [4.95, 12.38, 6.49], [0.7, 3.15, 12.37], [6.97, 9.9, 13.41], [9.78, 8.78, 7.48], [3.67, 9.3, 8.26], [14.17, 13.65, 0.41], [8.84, 12.09, 5.77], [8.61, 0.67, 3.3], [11.64, 7.02, 10.38], [5.65, 6.8, 3.11], [5.99, 3.08, 3.99], [8.86, 4.5, 9.18], [10.46, 3.95, 12.52], [14.08, 0.79, 7.05], [6.94, 6.02, 13.41], [1.42, 10.67, 11.16], [3.92, 7.75, 12.19], [5.28, 4.7, 7.33], [2.53, 13.29, 8.62], [6.8, 9.05, 6.06], [14.17, 7.7, 13.47], [10.83, 1.27, 0.08], [14.41, 14.3, 11.04], [8.06, 5.69, 6.01], [12.56, 3.21, 9.43], [3.31, 9.69, 3.84], [11.05, 14.16, 7.43], [12.36, 10.87, 0.61], [12.28, 13.71, 3.97], [10.07, 10.1, 12.07], [4.67, 4.51, 11.11], [0.25, 4.66, 1.24], [1.31, 1.05, 3.26], [1.16, 12.35, 5.32], [11.86, 6.06, 6.42], [2.56, 7.41, 1.38]], "Sn": [[14.35, 13.22, 8.67], [0.26, 9.14, 1.35], [11.66, 13.14, 13.56], [12.76, 1.91, 11.88], [2.23, 1.24, 11.0], [1.69, 5.77, 13.54], [5.07, 9.34, 1.43], [14.3, 8.19, 10.81], [4.47, 7.72, 5.45], [1.48, 2.16, 0.3], [7.8, 3.18, 11.41]], "Te": [[13.94, 9.28, 7.85], [5.9, 1.2, 9.51], [3.06, 14.33, 13.49], [2.91, 10.92, 0.27], [6.79, 1.82, 0.09], [14.2, 8.19, 4.4], [2.1, 4.97, 4.82], [10.74, 3.11, 5.61], [12.56, 6.91, 2.34], [5.74, 14.41, 12.87], [8.8, 12.55, 14.46], [9.0, 4.66, 2.13], [4.19, 13.53, 2.82], [9.57, 0.61, 11.05], [7.48, 1.33, 7.09], [12.26, 2.52, 2.14], [12.21, 10.11, 4.57], [3.65, 1.1, 6.31], [1.33, 5.85, 9.6], [12.5, 10.69, 11.31], [3.91, 3.73, 0.8], [13.37, 3.41, 4.76], [1.84, 3.29, 8.38], [11.26, 6.7, 13.88], [6.45, 11.9, 2.65], [8.8, 9.04, 1.51], [8.24, 12.88, 10.05]]}}, "density": {"method": "The volume that VASP's r²SCAN+rVV10 gave after the learned potential's quench.", "known_error": "It was about 4% under the measured density in 32 chalcogenide glasses and films.", "g_per_cm3": 5.16}, "thermal_conductivity": {"method": "Calculated by the harmonic theory of Allen and Feldman, in r²SCAN+rVV10 without spin, by our plane-wave PAW DFT code. That relaxed the cell's atoms again at its volume, to 0.003 eV/Å, and found its force constants by perturbation theory, at 300 eV and Γ. They were interpolated to 4×4×4 wavevectors, with the long-ranged forces of the Born charges. A mode's diffusivity sums its couplings to the others by the heat flux, and we gave that sum's delta function a Gaussian's standard deviation of 0.33 meV, which is four spacings of the lower half of the modes. The modes have Bose–Einstein statistics, and the structure is frozen at every temperature. Anharmonicity, the long free paths of sound waves, any electrons' heat and a film's interfaces are left out.", "known_error": "It usually reads low, and it failed its check on changes. For about 35 chalcogenide glasses and films at room temperature, it gave a median of about 0.75 of the measured value, and 0.6 to 1.15 for eight in ten. Most bulk selenides read about 0.7, as did Ge₂Sb₂Te₅, the best-measured film, while one laboratory's films and two Te-rich glasses mostly read high. It followed the changes among bulk Ge–Ga–Se glasses, but among like tellurides it did worse than assuming none. Other temperatures are unchecked, and many such glasses soften or crystallise below 600 K.", "at_300_k_w_per_m_k": 0.156, "along_x_y_and_z_at_300_k_w_per_m_k": [0.145, 0.155, 0.167], "by_temperature_w_per_m_k": {"100 K": 0.144, "150 K": 0.151, "200 K": 0.153, "250 K": 0.155, "300 K": 0.156, "400 K": 0.156, "500 K": 0.157, "600 K": 0.157}}, "dielectric_response": {"method": "Perturbation theory in r²SCAN+rVV10 by our DFT code, on one shifted k-point, with the ions' part from the harmonic modes at Γ. One soft mode can dominate that part in a cell.", "known_error": "These weren't checked against measurements, and defect levels in a quenched cell's gap can inflate them. In 99 chalcogenide cells the electronic constant was a median 6% above that of a method in VASP, and the static one 9%. In this cell, the program warned that the k-points may be too few for this response.", "electronic_dielectric_constant": 13.2, "static_dielectric_constant": 26.1, "mean_born_charges_e": {"Ge": 2.42, "Se": -2.03, "Sn": 3.31, "Te": -0.65}}, "run_times": ["r²SCAN+rVV10 relaxation, perturbation theory with a field and Allen–Feldman sums in our DFT code (100 atoms): 1,216 s on 16 vCPUs (AMD EPYC)."]}